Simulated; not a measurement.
{"formula": "Sr2Pd6AsTe", "space_group": "Pmmn", "property": "orbital make-up of the electronic states", "method": {"name": "r²SCAN, with Löwdin's projections of the states", "program": "our DFT code", "known_error": "In our tests on 61 crystals, our DFT code and VASP agreed within 0.05 eV on a centre and 1 point on a share nine times in ten, but another choice of orbitals often changes a share by 10 to 60% of itself, and typically moves a centre by 0.1 eV, or by 0.3 for an early metal's d and 0.7 for a metal's p."}, "notes": ["Our DFT code projects the states on free atoms' orbitals, made orthogonal by Löwdin's method, and our own script averages over energy, so counts and shares are approximate.", "A shell's centre is the mean energy of the middle 80% of its filled states, over all its element's atoms, and its marks are the means around their 10% and 90% points. Its count includes its share of the bonds, so a formally empty shell has one too.", "Energies are from the Fermi level, and states are counted down to −12 eV, or −17 for As 4s, As 4p, Te 5s and Te 5p. A shell may have gaps between its marks, so its centre is a mean and needn't be a level. Weight in a distant band can pull a mark far out, and the centre too.", "Densities of states are of both spins, and are converged to about 5%, except beside narrow peaks and in dips. Those at the Fermi level are averaged over about 0.1 eV, so beside a steep edge they take in its tail.", "The rest of the states lies in shells that aren't named, such as most elements' outer s, or in no orbital, as between the atoms. Most metals' empty p shells aren't projected on, so their neighbours' counts and shares take in part of that weight.", "The empty d shell of Sr is projected on for the shares, and not for the counts.", "The d shell of Sr is wide enough to take in part of the neighbours' states, so its weight at the Fermi level can be too high.", "These states are calculated without spin–orbit coupling, which would split Te 5p."], "values": {"filled_shells": {"Pd 4d": {"electrons_per_atom": 9.4, "centre_eV": -2.94, "lower_mark_eV": -4.6, "upper_mark_eV": -1.6}, "As 4s": {"electrons_per_atom": 1.6, "centre_eV": -12.26, "lower_mark_eV": -12.4, "upper_mark_eV": -8.3}, "As 4p": {"electrons_per_atom": 3.8, "centre_eV": -4.15, "lower_mark_eV": -6.2, "upper_mark_eV": -0.9}, "Te 5s": {"electrons_per_atom": 1.7, "centre_eV": -13.0, "lower_mark_eV": -13.2, "upper_mark_eV": -8.8}, "Te 5p": {"electrons_per_atom": 4.4, "centre_eV": -4.62, "lower_mark_eV": -6.5, "upper_mark_eV": -1.2}}, "states_at_the_fermi_level_per_eV_per_atom": 0.34, "mean_states_per_eV_per_atom_in_ranges_from_the_fermi_level": {"−1.5 to 0 eV": 0.44, "−0.3 to 0 eV": 0.33, "0 to 0.3 eV": 0.37, "0 to 1.5 eV": 0.37}, "shares_at_the_fermi_level_percent": {"Pd 4d": 38, "Sr 4d": 14, "As 4p": 10, "Te 5p": 9, "Te 5s": 1, "As 4s": 1, "the rest": 26}, "states_at_the_fermi_level_per_eV_per_atom_of_its_element": {"Sr 4d": 0.24, "Pd 4d": 0.22, "As 4s": 0.034, "As 4p": 0.34, "Te 5s": 0.049, "Te 5p": 0.32}}, "structure": {"origin_choice": 2, "cell": {"a": 5.627, "b": 8.987, "c": 8.512}, "sites": [["Sr", "4e", 0.25, 0.0008, 0.2304], ["Pd", "4e", 0.25, 0.0021, 0.6069], ["Pd", "4f", 0.0052, 0.25, 0.977], ["Pd", "4f", 0.5029, 0.25, 0.5043], ["As", "2a", 0.25, 0.25, 0.7423], ["Te", "2b", 0.25, 0.75, 0.7693]], "relaxed_in": "r²SCAN", "starting_structure": "a calculated one from the Alexandria database"}, "ground_state": {"method": "r²SCAN", "program": "our DFT code", "energy_above_hull_meV_per_atom": 82, "magnetic_order": "none"}, "notes_on_the_results": {"notes": ["Within 1.5 eV of the Fermi level the density of states, per eV and atom and averaged over about 0.1 eV, is highest (0.76) at the lower end of that range. Within 1.5 eV of the Fermi level it is lowest (0.21) at −0.45 eV."]}, "run_times": {"this_property": ["Our DFT code, r²SCAN single point with density of states, 2 runs (20 atoms, 112 k-points, 768-point k-mesh for the density of states): 2.6 to 3.0 min each on 16 vCPUs (Intel Xeon).", "Of these, the runs added for the analysis of the shells (methods run: r²SCAN) used 48 vCPU-minutes.", "Of these, the runs added for the analysis of the Fermi level (methods run: r²SCAN) used 42 vCPU-minutes.", "A calculation may also rest on runs that weren't added for it."]}}